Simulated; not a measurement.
{"formula": "AuBr", "space_group": "P4_2/ncm", "property": "Mössbauer parameters", "of": {"nucleus": "197Au"}, "method": {"name": "r²SCAN+rVV10", "program": "dft", "known_error": "Those of linear gold(I) were 11 to 38% too small, and those of square-planar gold(III) up to 1.9 mm/s off, most of all where the measured one is near zero."}, "notes": ["Spin–orbit coupling is left out, which can move the gradients at and beside Au. In our tests it moved some heavy elements' by next to nothing, and Bi's in Bi₂Se₃ by over half.", "The remaining notes are on the crystal's structure and ground state.", "In our tests on compounds of Rh, Ir, Pd, Pt or Au with oxygen or a halogen, the gap in r²SCAN+rVV10 was typically 30 to 50% narrower than HSE06's, which may itself be too wide."], "values": {"sites": {"Au": {"isomer_shift_mm_per_s": null, "quadrupole_splitting_mm_per_s": -2.61, "Vzz_1e21_V_per_m2": -23.8, "asymmetry": 0.44, "Vzz_axis": "towards a neighbouring Br"}}}, "structure": {"origin_choice": 2, "cell": {"a": 4.156, "c": 12.6}, "sites": [["Au", "4c", 0, 0, 0.5], ["Br", "4e", 0.25, 0.25, 0.1584]], "relaxed_in": "r²SCAN+rVV10", "starting_structure": "a measured one from the Crystallography Open Database"}, "ground_state": {"method": "r²SCAN+rVV10", "program": "dft", "energy_above_hull_meV_per_atom": 8, "magnetic_order": "none"}, "notes_on_the_results": {"notes": ["The parameters are for atoms at rest. Velocities are for the γ ray of 77.3 keV. The splitting has the sign of eQVzz, for the ground level's tabulated quadrupole moment Q of +547 mb (Stone, IAEA, INDC(NDS)-0833, 2021).", "At Au the isomer shift comes out as −0.90 mm/s.", "By Löwdin's projections in the DFT code, Au's d orbitals hold 9.75 electrons, and dxy + dx²−y² − (dxz + dyz)/2 − dz² is +0.17, with z along the axis of Vzz. These counts move charge from anions to cations, so they compare only between sites with like neighbours, and to about 0.03 electron. A positive imbalance makes Vzz more positive, but uneven p orbitals, which aren't counted, often outweigh it.", "The isomer shift is against a source in Pt, from the density at the nucleus by a straight line that is fitted to the measured shifts of 12 sites. It misses those by nearly a fifth of their range, so the shift isn't given as a value.", "The remaining notes are on the crystal's structure and ground state.", "An estimate puts this formula's other structure higher. It rests on a stored DFT result in the DFT code's r²SCAN+D4, shifted by a fit to the scale of the DFT code's r²SCAN+rVV10. Only the shift depends on a structure that a learned potential relaxed."]}, "run_times": {"this_property": ["r²SCAN+rVV10 single point with electric field gradients (8 atoms, 243 k-points): 8 s on 4 vCPUs (Intel Xeon).", "r²SCAN+rVV10 single point (8 atoms, 243 k-points): 13 s on 4 vCPUs (AMD EPYC).", "Together these used 84 vCPU-seconds."]}}